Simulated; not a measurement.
{"property": "formation energy and charge levels of a defect in a 2D semiconductor or insulator", "host": "monolayer WSSe (Janus 2H)", "formula": "WSSe", "defect": "P on a site of Se", "symbol": "P_Se", "series": ["Atoms on a site of Se, in monolayer WSSe, with what is put in changing", "Monolayers with P on the site of an anion, with the host changing"], "method": "Plane-wave PAW DFT in our DFT code, on a free-standing monolayer that repeats only in its plane, with no symmetry and no vibrations. r²SCAN+rVV10 made 49 rough relaxations in a cell of 48 sites at one k-point, from different sites, remade bonds, random moves and net spins, and from the lowest neutral shapes among 120 relaxations in the learned potential PET-MAD and in another. r²SCAN+rVV10 relaxed the lowest few at each charge in the main cell of 108 sites at Γ, and HSE06, which has no dispersion here, relaxed the lowest few of those, and each charge's shape at the next. r²SCAN+rVV10 also tried HSE06's lowest. rev-vdW-DF2 relaxed only r²SCAN+rVV10's lowest, or failing that HSE06's. Each of these three functionals has its own lattice, which is held. Forces were brought under 0.025 eV/Å. The charges from −2 to +2 were tried. The screened hybrid is a single point on HSE06's structure. It is r²SCAN with a share of exact exchange that follows the sheet's calculated screening, from 7% at short range to 100% at long range. Spin–orbit coupling is only in the values that name it, which are single points with any moment along the normal. Each listed charge's lowest state in the main cell was tested by our DFT code's search for lower electronic states. A charged cell is corrected to a lone defect by our own form of the dielectric-slab correction (after Komsa and others, Phys. Rev. X 4, 031044), with r²SCAN+rVV10's static polarisabilities and the far atoms' potentials.", "lab_check_and_known_error": "This kind missed its lab check for levels, sites and ionisation energies, and passed it for the type of doping. The levels were measured by tunnelling in Mo and W dichalcogenides on substrates, while these sheets are free, and are themselves uncertain by 0.1 to 0.35 eV. With spin–orbit shifts added, HSE06's one-electron levels missed 21 measured depths by 0.30 eV on average (14% of the gap, against a mark of 10%), mostly by being shallower, and ordered 87% of clearly different pairs rightly. Its charge transition levels missed 12 by 0.29 eV (15%), the screened hybrid's by 0.27 (14%), and both ordered only 55% rightly. HSE06 had the measured type of doping in 24 of 26 cases, and the site, shape or spin in 10 of 14, some of them measured on thicker crystals, and two hosts' ionisation energies missed by 3% on average. Before doubtful measurements were set aside those were 25 of 29, 10 of 15 and, for three hosts, 6%. No formation energy was checked against a measurement. In r²SCAN+rVV10, and mostly in Mo and W dichalcogenides, a cell about twice as large moved formation energies and levels by 0.02 eV on average (under 1% of the mean energy or gap), though a shallow carrier's can move by 0.2. In that functional VASP repeated 49 formation energies to 0.02 eV on average (0.7% of their mean size), and 99 levels to under 0.01 eV (0.3% of the gap). In 59 cases from across this kind, a search with three times the starts found an HSE06 state that was over 0.1 eV lower (4% of a typical gap) at 10 of 195 charges, by up to 0.85 eV, though at none in a Mo or W dichalcogenide.", "definitions": "A defect counts as named while its guests stay near their sites and no other atom leaves its own by most of a bond. Other defects of the same atoms, such as swaps, weren't searched in full. Charge transition levels are thermodynamic, between the lowest shapes and spins found at each charge, and include the weakly screened energy of charging a sheet in vacuum. Of the band gaps, only the screened hybrid's and G₀W₀'s have that energy too, so a level just beyond another method's edge (a negative depth) can be inside a free sheet's gap. The screened hybrid's depths can be a few tenths of an eV too large, as its gap is mostly wider than G₀W₀'s and lacks spin–orbit coupling. A substrate or a dielectric would narrow the gap, and make donors and acceptors shallower. A carrier spreads over the cell if its mean weight on the outer half of the atoms is over 60% of that on all. A charge that is only such a carrier isn't counted, and a method that doesn't hold a charge has no value for its levels. A defect that is positive at mid-gap acts as a donor, and one that is negative as an acceptor, while a neutral one may still be a deep trap. There two charges are given where a level lies within 0.1 eV, and a neutral defect's spread carrier counts as given up. The screening length is 2π times the in-plane polarisability. One-electron levels are Kohn–Sham eigenvalues above that method's valence band, aligned by the far atoms with no charge correction. They're among the ten bands on either side of the last filled one, less those that spread over the cell. Without spin or spin–orbit coupling each holds two electrons. HSE06's solid reservoirs have r²SCAN+rVV10's cells, which are scaled to its own minimum unless they hold layers, chains or molecules. In a limit that is rich in one of the host's elements, the monolayer sets the other's, and no further compound is considered. A method in which the monolayer is unstable against its elements has no such limits. Heights count from the bent sheet, and nearest atoms are in Å from the defect's middle, with z along the normal. Moments are Hirshfeld's. A small v is a vacancy.", "notes": ["At the charge +2, r²SCAN+rVV10 didn't hold a further hole at the defect.", "At the charge -2, r²SCAN+rVV10 didn't hold a further electron at the defect.", "In the screened hybrid the charge +1 is stable over less than 0.15 eV, which is within the method's error."], "host_values": {"vacuum": "Energies count from the mean of the two faces' vacuum levels. In HSE06 that of the S face, at positive z, lies 0.74 eV above the Se face's.", "lattice_constants_Å": {"HSE06": [3.222], "r²SCAN+rVV10": [3.234], "rev-vdW-DF2": [3.238]}, "bonds_in_HSE06_Å": {"W–S": [2.41], "W–Se": [2.52]}, "band_gap_eV": {"HSE06": 2.24, "screened hybrid": 2.76, "r²SCAN+rVV10": 1.85, "rev-vdW-DF2": 1.74, "r²SCAN+rVV10 with spin–orbit coupling": 1.58, "G₀W₀ from r²SCAN, on HSE06's structure": 2.54}, "valence_band_from_the_vacuum_eV": {"HSE06": -5.82, "screened hybrid": -6.12, "r²SCAN+rVV10": -5.67, "rev-vdW-DF2": -5.64, "r²SCAN+rVV10 with spin–orbit coupling": -5.43}, "static_screening_length_in_r²SCAN+rVV10_Å": 41.2, "formation_energy_eV_per_formula_unit": {"HSE06": -2.31, "r²SCAN+rVV10": -2.05, "rev-vdW-DF2": -1.95}}, "formation_energy_when_neutral_eV": {"caution": "Some of these results are doubtful; see the notes after them.", "from black P and solid Se (P3_121)": {"HSE06": 1.62, "r²SCAN+rVV10": 1.5, "rev-vdW-DF2": 1.36}, "notes_on_the_results": {"caution": ["In rev-vdW-DF2 a carrier spreads over the cell, unlike in HSE06."]}}, "charge_with_the_Fermi_level_at_mid_gap": {"HSE06": "-1", "screened hybrid": "-1", "r²SCAN+rVV10": "-1", "rev-vdW-DF2": "-1"}, "charges_stable_within_the_gap": {"HSE06": [0, -1], "screened hybrid": [1, 0, -1]}, "charge_transition_levels": [{"transition": "(+1/0)", "caution": "Some of these results are doubtful; see the notes after them.", "from_the_vacuum_eV": {"HSE06": -6.05, "screened hybrid": -6.05}, "above_the_valence_band_eV": {"HSE06": -0.24, "screened hybrid": 0.07}, "below_the_conduction_band_eV": {"HSE06": 2.47, "screened hybrid": 2.7}, "notes_on_the_results": {"caution": ["The defect overlaps its images, so this value depends on the cell's size."]}}, {"transition": "(0/-1)", "caution": "Some of these results are doubtful; see the notes after them.", "from_the_vacuum_eV": {"HSE06": -5.26, "screened hybrid": -5.24, "r²SCAN+rVV10": -5.17, "rev-vdW-DF2": -5.19, "r²SCAN+rVV10 with spin–orbit coupling": -5.05}, "above_the_valence_band_eV": {"HSE06": 0.56, "screened hybrid": 0.87, "r²SCAN+rVV10": 0.49, "rev-vdW-DF2": 0.45, "r²SCAN+rVV10 with spin–orbit coupling": 0.37}, "below_the_conduction_band_eV": {"HSE06": 1.68, "screened hybrid": 1.89, "r²SCAN+rVV10": 1.36, "rev-vdW-DF2": 1.29, "r²SCAN+rVV10 with spin–orbit coupling": 1.21}, "notes_on_the_results": {"caution": ["In rev-vdW-DF2 and r²SCAN+rVV10 with spin–orbit coupling a carrier spreads over the cell, unlike in HSE06."]}}], "agreement_of_the_methods": "HSE06, r²SCAN+rVV10 and rev-vdW-DF2 agree on the sign of the formation energy from the elements, and span 0.26 eV, or 16% of the largest. HSE06, screened hybrid, r²SCAN+rVV10 and rev-vdW-DF2 agree on its charge at mid-gap. From the vacuum, the 2 functionals' (+1/0) levels span 0.00 eV, or 0% of HSE06's gap. From the vacuum, the 4 functionals' (0/-1) levels span 0.09 eV, or 4% of HSE06's gap.", "states": [{"charge": 1, "method": "HSE06", "net_spin_μB": 0, "structure": "One P lies 0.11 Å inwards from a site of Se, with 3 W at 2.41 and 2.44 (×2) Å.", "Bader_charges_e": ["P -0.58"], "one_electron_levels_in_the_gap_eV": {"HSE06": ["0.24: empty, 65% on W, 17% on S, 14% on Se, 5% on P"]}, "charge_correction_eV": 0.68, "nearest_atoms": ["P 0.00 0.00 -1.46", "W 1.56 0.90 0.14", "W 0.06 -1.83 0.14", "W -1.56 0.98 0.14", "S 0.00 0.00 1.71", "Se -1.57 -2.75 -1.56", "Se -3.17 0.01 -1.56", "Se 3.20 0.01 -1.57", "Se 1.61 2.77 -1.57", "Se -1.59 2.78 -1.59", "Se 1.62 -2.77 -1.58"]}, {"charge": 0, "method": "HSE06", "net_spin_μB": 1, "structure": "One P lies 0.22 Å inwards from a site of Se, with 3 W at 2.38 Å.", "largest_moments_μB": ["P 0.29", "W 0.11", "W 0.11", "W 0.11"], "Bader_charges_e": ["P -0.57"], "one_electron_levels_in_the_gap_eV": {"HSE06": ["0.42: down, empty, 47% on W, 26% on P, 14% on Se, 13% on S"], "r²SCAN+rVV10 with spin–orbit coupling": ["0.01: filled"]}, "nearest_atoms": ["P 0.00 0.00 -1.36", "W 0.00 -1.85 0.13", "W -1.60 0.92 0.13", "W 1.60 0.92 0.13", "S 0.00 0.00 1.69", "Se 1.60 2.78 -1.58", "Se -1.61 -2.77 -1.58", "Se -1.60 2.78 -1.58", "Se 1.61 -2.78 -1.58", "Se 3.21 -0.01 -1.58", "Se -3.21 -0.01 -1.58"]}, {"charge": -1, "method": "HSE06", "net_spin_μB": 0, "structure": "One P lies 0.10 Å inwards from a site of Se, with 3 W at 2.44 Å.", "Bader_charges_e": ["P -0.62"], "one_electron_levels_in_the_gap_eV": {"HSE06": ["0.04: filled, 55% on W, 23% on S, 11% on P, 11% on Se"], "r²SCAN+rVV10 with spin–orbit coupling": []}, "charge_correction_eV": 0.78, "nearest_atoms": ["P 0.00 0.00 -1.48", "W 0.00 -1.83 0.13", "W -1.58 0.91 0.13", "W 1.58 0.92 0.13", "S 0.00 0.00 1.69", "Se -1.59 2.76 -1.58", "Se 1.59 -2.76 -1.58", "Se 3.18 0.00 -1.58", "Se -3.18 0.00 -1.58", "Se 1.59 2.76 -1.58", "Se -1.59 -2.76 -1.58"]}], "run_times": ["r²SCAN+rVV10 single point in our DFT code (48 atoms): 16 s on 4 vCPUs (AMD EPYC).", "r²SCAN+rVV10 rough relaxations of the search, up to eight in turn, in our DFT code, 13 runs (48 atoms): 36 to 1,129 s each on 4 vCPUs (AMD EPYC, Intel Xeon).", "relaxations with a learned potential, and not DFT (48 atoms): 7 s on one shared H100.", "relaxations with the learned potential PET-MAD, and not DFT (48 atoms): 83 s on 16 vCPUs (AMD EPYC).", "r²SCAN+rVV10 single point in our DFT code, 4 runs (108 atoms): 33 to 177 s each on 16 vCPUs (AMD EPYC, Intel Xeon).", "r²SCAN+rVV10 relaxation in our DFT code, 7 runs (108 atoms): 77 to 287 s each on 16 vCPUs (AMD EPYC, AMD EPYC 9755, Intel Xeon).", "HSE06 single point in our DFT code (108 atoms): 14 s on one H200.", "HSE06 relaxation in our DFT code, 4 runs (108 atoms): 18 to 25 s each on one H100.", "HSE06 search for a lower electronic state in our DFT code, 3 runs (108 atoms): 42 to 67 s each on one H100.", "screened hybrid single point in our DFT code (108 atoms): 34 s on one H200.", "screened hybrid single point with a search for a lower electronic state in our DFT code, 3 runs (108 atoms): 41 to 93 s each on one H100.", "rev-vdW-DF2 single point in our DFT code (108 atoms): 26 s on 16 vCPUs (AMD EPYC).", "rev-vdW-DF2 relaxation with a search for a lower electronic state in our DFT code, 3 runs (108 atoms): 105 to 435 s each on 16 vCPUs (Intel Xeon).", "r²SCAN+rVV10 search for a lower electronic state in our DFT code, 2 runs (108 atoms): 293 to 610 s each on 16 vCPUs (AMD EPYC, Intel Xeon).", "r²SCAN+rVV10 spin–orbit single point in our DFT code (108 atoms): 15 s on one H200.", "r²SCAN+rVV10 spin–orbit single point with a search for a lower electronic state in our DFT code, 2 runs (108 atoms): 20 to 37 s each on one H100."]}